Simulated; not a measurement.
{"formula": "CdGa4Sb4Se", "space_group": "R3m", "property": "point defect", "of": {"defect": "Cd vacancy"}, "method": {"name": "HSE06 supercell at one k-point, with the atoms held where r²SCAN+rVV10 left them after a search in PBEsol, and corrected for its size", "program": "VASP 6.6.1, with our DFT code for the band gap and the permittivities, and pydefect 0.10.1 for the correction"}, "notes": ["Charges from +2 to −2 were calculated, in a supercell of 70 atoms whose images lie 11.4 Å apart. There, at one mean-value k-point, away from Γ, VASP relaxed 18 defect structures with PBEsol, and then, with r²SCAN+rVV10, the best at each charge that the defect held. A relaxation stops, often at its first step in the second functional, once it is predicted to gain under 4 meV more in the first or 8 meV in the second, and that gain is counted. One that runs out of steps may have up to 50 meV left. The size correction (after Kumagai and Oba) uses a static permittivity of 13.3, from our DFT code's perturbation theory with r²SCAN. That functional gives this crystal a direct gap of only 0.47 eV, so the permittivity is a rough one, from a coarse k-mesh that avoids the points of high symmetry.", "At a charge of 0 or above, the vacancy's holes can bond the anions around it in many ways. So further starting structures brought those anions together, or moved one towards the empty site. The most promising new structures, if any, were also relaxed in r²SCAN+rVV10, and count where it finds them clearly lower. A still lower one isn't ruled out.", "A shallow level's depth isn't the hybrid's own, since the model takes its mass and permittivity from the study in r²SCAN.", "The remaining notes are on the crystal's structure and ground state.", "The ground state's two gaps alone don't show whether spin–orbit coupling has inverted the bands.", "With spin–orbit coupling a gap in r²SCAN+rVV10 is usually too narrow, unless the bands are inverted, so it needn't be nearer the real one than the gap without."], "caution": "The crystal's structure or ground state is in some doubt; see the notes after the results.", "values": {"host_band_gap_eV": 0.8, "stable_charges": [0, -1, -2], "transition_levels": [{"charges": "0/-1", "above_valence_band_eV": 0.03, "below_conduction_band_eV": 0.77, "kind": "shallow acceptor"}, {"charges": "-1/-2", "above_valence_band_eV": 0.11, "below_conduction_band_eV": 0.69, "kind": "shallow acceptor"}]}, "structure": {"cell": {"a": 4.312, "c": 53.007}, "sites": [["Cd", "3a", 0, 0, 0], ["Ga", "3a", 0, 0, 0.1981], ["Ga", "3a", 0, 0, 0.3986], ["Ga", "3a", 0, 0, 0.5979], ["Ga", "3a", 0, 0, 0.7982], ["Sb", "3a", 0, 0, 0.1481], ["Sb", "3a", 0, 0, 0.5479], ["Sb", "3a", 0, 0, 0.7481], ["Sb", "3a", 0, 0, 0.9478], ["Se", "3a", 0, 0, 0.3526]], "relaxed_in": "r²SCAN+rVV10", "starting_structure": "a calculated one, made by putting other elements into a structure from the Materials Project or the Crystallography Open Database and relaxing it with the learned potential PET-OMat"}, "ground_state": {"method": "r²SCAN+rVV10", "program": "our DFT code", "energy_above_hull_meV_per_atom": 7, "magnetic_order": "none"}, "notes_on_the_results": {"notes": ["VASP then ran HSE06 on two of the defect's structures and on the perfect cell, with the atoms held. Those are the states that were stable in r²SCAN or might become so, and the hybrid hasn't tested any other charge. The valence-band top is the perfect cell's highest level, moved by r²SCAN's step from its k-point to the true top, and the gap of 0.8 eV is HSE06's by our DFT code. These values leave out spin–orbit coupling, which narrows the ground state's gap by 0.21 eV.", "As the Fermi level rises through the gap, the defect's charge goes from 0 to −1, then −2. (0/−1) is shallow: no deeper state of its hole was found, and a hydrogen-like model with a calculated band mass of 0.35 free-electron masses binds it by roughly 0.026 eV. (−1/−2) is shallow: no deeper state of its hole was found, and a hydrogen-like model with a calculated band mass of 0.35 free-electron masses binds it by roughly 0.11 eV. No positive state was found to be stable in the gap.", "Counting from the valence-band top, the study from r²SCAN+rVV10's energies, in the same gap, has (0/−1) shallow, about 0.026 eV from the valence-band top by a hydrogen-like model; (−1/−2) shallow, about 0.11 eV from the valence-band top by a hydrogen-like model.", "At a charge of −2, its 3 nearest Se (at first 2.69 Å away) move about 0.2 Å inwards, and its nearest Sb (at first 2.77 Å away) moves about 0.4 Å inwards.", "The remaining notes are on the crystal's structure and ground state.", "In r²SCAN+rVV10, a gap as narrow as this crystal's is often half the real one, or less."], "on_the_method": {"known_error": "This sort of defect wasn't checked systematically, but donors' levels deeper than 0.1 eV were 0.3 eV from measured ones on average, and anion vacancies' 0.5 eV."}}, "run_times": {"this_property": ["Our DFT code, r²SCAN single point, 2 runs (10 atoms): 5 s (49 k-points) and 10 s (169 k-points) on 4 vCPUs (AMD EPYC 9R45).", "Our DFT code, r²SCAN single point with band energies, 2 runs (10 atoms, 100 k-points): 11 s (bands at 20 k-points) and 19 s (bands at 55 k-points) on 4 vCPUs.", "Our DFT code, HSE06 single point with band energies (10 atoms, 64 k-points, bands at 3 k-points): 2.7 min on 16 vCPUs (AMD EPYC).", "Our DFT code, r²SCAN single point with band energies (10 atoms, 100 k-points, bands at 4 k-points): 11 s on 4 vCPUs (AMD EPYC).", "Our DFT code, r²SCAN DFPT permittivity and Born charges with their ground state (10 atoms, 25 k-points): 5.5 min on 4 vCPUs (AMD EPYC).", "Our DFT code, r²SCAN DFPT Γ-point phonons with their ground state (10 atoms, 25 k-points): 6.0 min on 16 vCPUs (AMD EPYC).", "pydefect, finite-size charge corrections, 16 runs: 2 to 3 s each on 4 vCPUs, summing to 43 s.", "Its runs, timed or not, include those on the perfect crystal, and the semilocal search for the defect's structures."]}}